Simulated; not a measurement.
{"formula": "CuFeCr4Se8", "space_group": "F-43m", "property": "refractive index and optical absorption", "method": {"name": "r²SCAN by independent particles, moved to HSE06's gap, without excitons, local fields, phonons or spin–orbit coupling", "program": "dft", "known_error": "We have no test on magnets, and in our tests on 54 other crystals with direct gaps over 1.2 eV, it missed the refractive index measured below the gap by 3% on average."}, "notes": ["In a magnet one shift for all transitions is crude, and those within an ion's own shell, which colour many such crystals, are missing.", "HSE06 can open a false gap in a magnetic chalcogenide, pnictide or intermetallic compound of V, Cr, Fe, Co or Ni that is really a metal, or make a real gap far too wide: in one of our tests three times the measured one.", "The onsets share the error of HSE06's gap. In our tests on 44 magnetic insulators of 3d metals, HSE06 missed the measured gap, mostly an edge of absorption, by 0.7 eV on average, and was usually too wide.", "The remaining notes are on the crystal's structure and ground state.", "r²SCAN's large moments can open a gap in a chalcogenide or pnictide of Fe, Co or Ni that is really a metal, as FeSe is, though a real gap may also be over twice as wide.", "r²SCAN can choose the wrong magnetic order, or give one to a crystal that really has none."], "caution": "Some of these results are doubtful; see the notes after them.", "structure": {"cell": {"a": 10.448}, "sites": [["Cu", "4a", 0, 0, 0], ["Fe", "4c", 0.25, 0.25, 0.25], ["Cr", "16e", 0.6271, 0.6271, 0.6271], ["Se", "16e", 0.3826, 0.3826, 0.3826], ["Se", "16e", 0.8671, 0.8671, 0.8671]], "relaxed_in": "r²SCAN", "starting_structure": "a calculated one from the Materials Project"}, "values": {"refractive_index_at_long_wavelengths": 3.69, "electronic_permittivity": 13.6, "refractive_index_at_589_nm": 2.06, "abbe_number": null, "onset_of_direct_absorption_at_1_per_μm_eV": 1.22, "onset_above_band_gap_eV": 0.64, "onset_of_direct_absorption_at_10_per_μm_eV": 1.34, "direct_absorption_at_589_nm_per_μm": 30, "efficiency_of_an_ideal_solar_cell_0.5_μm_thick_by_direct_absorption_percent": 10.9}, "ground_state": {"method": "r²SCAN", "program": "dft", "energy_above_hull_meV_per_atom": 0, "magnetic_order": "ferrimagnetic"}, "notes_on_the_results": {"notes": ["Every transition is moved up by 0.58 eV, which makes the least direct gap 1.22 eV, as in HSE06. The band gap in HSE06 is 0.59 eV, and without a phonon or the flip of a spin nothing is absorbed between the two.", "The transition across r²SCAN's least direct gap, at X, is weak: its Kane energy 2|p|²/m is 0.33 eV, as a mean over polarisations. Several states lie at each end, and the Kane energy is summed over those at one end. The first transition at that point whose mean Kane energy is 1 eV or more lies 1.27 eV higher.", "Up to 8 eV, the mean ε₂, smoothed, has peaks of 17 at 1.5 eV, 11 at 4.0 eV and 8.1 at 5.6 eV.", "Light of 589 nm lies above the direct gap, so the index there is the real part of a complex one, which we haven't tested and which can change fast with the wavelength. The index doesn't rise from 656 nm to 486, where it is 3.27 and 3.25, so it has no Abbe number.", "Sunlight (AM1.5G) offers 62.9 mA/cm² above the band gap of 0.59 eV, of which a film 500 nm thick on a mirror, with no reflection at its front, absorbs 38.7 by direct transitions. With only the radiative loss of a perfect absorber with that gap, a film's efficiency would be 10.9%."]}, "run_times": {"this_property": ["HSE06 single point with band energies (14 atoms, 3×3×3 k-mesh, bands at 4 k-points, spin-polarised): 1.8 min on 16 vCPUs (AMD EPYC).", "PBEsol+U single point, 8 runs (14 atoms, 2×2×2 k-mesh, spin-polarised): 13 s to 3.0 min each on 4 vCPUs (AMD EPYC), summing to 13 min.", "PBEsol+U search for the lowest filling of the orbitals (14 atoms, 2×2×2 k-mesh, spin-polarised, light settings): 4.6 min on 4 vCPUs (AMD EPYC).", "PBEsol+U single point (14 atoms, 2×2×2 k-mesh, spin-polarised): 10 s on 4 vCPUs (AMD EPYC).", "HSE06 single point with band energies (14 atoms, 3×3×3 k-mesh, bands at 4 k-points, spin-polarised): 4.0 min on 16 vCPUs (AMD EPYC).", "r²SCAN single point with independent-particle optics (14 atoms, 7×7×7 k-mesh, 80 empty bands, spin-polarised): 26 min on 4 vCPUs (AMD EPYC).", "r²SCAN single point with independent-particle optics (14 atoms, 7×7×7 k-mesh, 1 k-point for the optics, 46 empty bands, spin-polarised): 52 s on 16 vCPUs (AMD EPYC).", "Together these used 4.7 vCPU-hours."]}}